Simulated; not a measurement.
{"formula": "Cs3NaSn4", "space_group": "Cmcm", "property": "electric field gradients and quadrupole couplings", "method": {"name": "r²SCAN", "program": "dft", "known_error": "In our tests on 74 crystals, 83 quadrupole couplings of various elements lay typically 10% from the measured ones, and within 25% four times in five, though small ones can be far off."}, "notes": ["The gradients are for atoms at rest. Vzz is the tensor's principal value of largest size. A coupling is the size of eQVzz/h, for the isotope's tabulated quadrupole moment Q (Stone, IAEA, INDC(NDS)-0833, 2021). A site's number counts its element's sites in the structure's order.", "Spin–orbit coupling is left out, which can move the gradients at and beside Sn. In our tests it moved some heavy elements' by next to nothing, and Bi's in Bi₂Se₃ by over half."], "caution": "Some of these results are doubtful; see the notes after them.", "values": {"sites": {"Cs1": {"Vzz_1e21_V_per_m2": -1.85, "asymmetry": 0.58, "isotope": "133Cs", "quadrupole_coupling_size_MHz": 0.154, "highest_NQR_line_MHz": 0.032}, "Cs2": {"Vzz_1e21_V_per_m2": -3.07, "asymmetry": 0.61, "isotope": "133Cs", "quadrupole_coupling_size_MHz": 0.255, "highest_NQR_line_MHz": 0.052}, "Na": {"Vzz_1e21_V_per_m2": -1.61, "asymmetry": 0.03, "Vzz_axis": "at 33° to its shortest bond (to Sn)", "isotope": "23Na", "quadrupole_coupling_size_MHz": 4.06, "highest_NQR_line_MHz": 2.03}, "Sn1": {"Vzz_1e21_V_per_m2": -2.65, "asymmetry": 0.74}, "Sn2": {"Vzz_1e21_V_per_m2": 5.27, "asymmetry": 0.88}}}, "structure": {"cell": {"a": 7.397, "b": 17.272, "c": 10.967}, "sites": [["Cs", "4c", 0, 0.2387, 0.25], ["Cs", "8f", 0, 0.3891, 0.5535], ["Na", "4a", 0, 0, 0], ["Sn", "8f", 0, 0.1697, 0.6173], ["Sn", "8g", 0.2064, 0.951, 0.25]], "relaxed_in": "r²SCAN", "starting_structure": "a calculated one, made by putting other elements into a structure from the Materials Project or the Crystallography Open Database and relaxing it with the learned potential PET-OMat"}, "ground_state": {"method": "r²SCAN", "program": "dft", "energy_above_hull_meV_per_atom": 0, "magnetic_order": "none"}, "notes_on_the_results": {"notes": ["Among the atoms of Na, Vzz lies along 2 different directions.", "Where the asymmetry is near 1, Vzz's sign and axis say little.", "The remaining notes are on the crystal's structure and ground state.", "At its size, the gap in r²SCAN is typically 20 to 40% too narrow, by our tests, and can be under half the real one."]}, "run_times": {"this_property": ["r²SCAN single point with electric field gradients (16 atoms, 72 k-points): 30 s on 4 vCPUs (Intel Xeon)."]}}